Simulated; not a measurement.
{"material": "TiN(001) on ZnWO₄(010) (wolframite structure)", "family": "metal films on ceramics with which they would react", "design": {"metal": "TiN(001)", "substrate": "ZnWO4(010)"}, "interface": "TiN(001) on ZnWO₄(010) (wolframite structure)", "metal_structure": "rock salt", "model": "A clean film on a clean face, at 0 K. It is strained to a common cell with at least six of its atoms to a layer, and never to a smaller one or a multiple of that, even where the two lattices match, so it usually meets the face at many different sites. The work of adhesion is the work to part them, or twice the metal's surface energy if that is less. The contact angle follows from it by the Young–Dupré equation.", "method": "r²SCAN+rVV10 with PAW at 450 eV, in the DFT code. The learned potential PET-MAD searched for the face's reconstruction and the film's placing, and DFT relaxed the lowest that it found, with the ceramic's lower half held and the film's outer layers rigid. There is no dipole correction. Each material's crystal and surface energy, and an insulator's band edges, were calculated once beforehand, and aren't among this design's timed runs.", "check_against_measurements": {"summary": "This method failed its check. On 45 pairs that would react, changes in the work of adhesion were 1.3 J/m² from those of liquid drops, mostly read at second hand, where 0.45 was allowed and predicting none gives 0.94. Under half of the large changes had the right sign. The drops' works were divided by 0.78, for temperature. A real drop lies on the products of its reaction, while this film lies on the unreacted crystal. The angle was not scored, and the height and any barrier are unchecked.", "properties": {}}, "warnings": ["A barrier below about 1 eV may be no barrier at all, since r²SCAN's Fermi level stops near its own conduction edge, which lies up to 0.8 eV below HSE06's.", "There is no Hubbard U, and no spin unless the metal is a magnet, so electrons that pass to the oxide's cations are poorly described.", "The film is perfectly ordered, and none of its elements is let gather at a face. Its contact angle is only formal."], "work_of_adhesion_J_per_m2": 0.81, "work_to_part_J_per_m2": 0.81, "work_to_part_before_sides_relax_J_per_m2": 1.26, "work_to_part_by_PET_MAD_J_per_m2": 0.59, "given_back_as_sides_relax_J_per_m2": {"film": 0.19, "ceramic": 0.26}, "contact_angle_degrees": 123, "metal_surface_energy_J_per_m2": 1.78, "ceramic_surface_energy_mean_of_both_faces_J_per_m2": 0.68, "first_layer_above_highest_ceramic_atom_angstrom": 2.19, "first_layer_to_nearest_ceramic_atom": {"N–O": {"least_angstrom": 2.6, "mean_angstrom": 2.77, "film_atoms": 5, "film_atoms_near_the_least": 4, "near_means_within_angstrom": 0.35}, "N–Zn": {"least_angstrom": 2.54, "mean_angstrom": 3.39, "film_atoms": 5, "film_atoms_near_the_least": 1, "near_means_within_angstrom": 0.35}, "N–W": {"least_angstrom": 3.56, "mean_angstrom": 3.92, "film_atoms": 5, "film_atoms_near_the_least": 3, "near_means_within_angstrom": 0.35}, "Ti–O": {"least_angstrom": 2.18, "mean_angstrom": 2.65, "film_atoms": 5, "film_atoms_near_the_least": 3, "near_means_within_angstrom": 0.35}, "Ti–Zn": {"least_angstrom": 3.12, "mean_angstrom": 3.36, "film_atoms": 5, "film_atoms_near_the_least": 4, "near_means_within_angstrom": 0.35}, "Ti–W": {"least_angstrom": 3.56, "mean_angstrom": 3.95, "film_atoms": 5, "film_atoms_near_the_least": 3, "near_means_within_angstrom": 0.35}}, "in_the_top_angstrom_of_a_cell_of_the_bare_face": "2 O and 1 Zn", "area_angstrom2": 45.6, "film_principal_strains": [0.0379, -0.0145], "angle_as_laid_between_film_shortest_in_plane_bond_and_face_shortest_repeat_degrees": 27.7, "k_mesh": [4, 4, 1], "electron_barrier_with_HSE06_edges_eV": 0.24, "ceramic_HSE06_gap_on_its_mesh_eV": 4.42, "barrier_range_over_the_middle_atoms_eV": 0.36, "barrier_definition": "The bulk's HSE06 conduction edge, lined up on the electrostatic potential at the slab's middle atoms, less the slab's r²SCAN+rVV10 Fermi level. The range is the span of those atoms' line-ups. That span is between single sites of a thin, relaxed slab, and isn't the mean's error. In 173 test designs the innermost atoms alone moved the mean by at most about 0.25 eV.", "bulk_HSE06_and_r2SCAN_edges_seconds_on_16_CPUs": 89, "crystals": ["ZnWO₄ is indexed in P2/c, with a = 4.657 Å, b = 5.696 Å, c = 4.901 Å, β = 90.5°, as DFT relaxed it. It started from the Crystallography Open Database's entry 1520641, which PET-MAD relaxed first."], "structure_relaxed_by_PET_MAD": {"cell_angstrom": [[-4.863, -4.657, 0.0], [4.939, -4.657, 0.0], [0.0, 0.0, 29.7]], "elements": ["O", "O", "O", "O", "Zn", "Zn", "W", "W", "O", "O", "O", "O", "O", "O", "O", "O", "W", "W", "Zn", "Zn", "O", "O", "O", "O", "O", "O", "O", "O", "Zn", "Zn", "W", "W", "O", "O", "O", "O", "O", "O", "O", "O", "W", "W", "Zn", "Zn", "O", "O", "O", "O", "Ti", "Ti", "Ti", "Ti", "Ti", "N", "N", "N", "N", "N", "Ti", "Ti", "Ti", "Ti", "Ti", "N", "N", "N", "N", "N", "Ti", "Ti", "Ti", "Ti", "Ti", "N", "N", "N", "N", "N", "Ti", "Ti", "Ti", "Ti", "Ti", "N", "N", "N", "N", "N"], "positions_angstrom": [[-2.078, -3.456, 5.503], [2.823, -3.456, 5.503], [-0.317, -1.19, 5.5], [-0.279, -5.847, 5.5], [-3.629, -4.651, 6.032], [1.272, -4.651, 6.032], [-1.199, -2.32, 6.558], [-1.161, -6.977, 6.558], [0.347, -8.014, 7.081], [0.309, -3.357, 7.081], [2.23, -5.949, 7.081], [-2.671, -5.949, 7.081], [-0.286, -1.313, 8.253], [-0.248, -5.97, 8.253], [-2.121, -3.341, 8.256], [2.78, -3.341, 8.256], [1.285, -6.988, 8.725], [1.247, -2.331, 8.725], [3.715, -4.659, 9.477], [-1.186, -4.659, 9.477], [2.024, -5.79, 9.826], [-2.878, -5.79, 9.826], [0.541, -8.18, 9.826], [0.503, -3.523, 9.826], [-1.952, -3.543, 11.281], [2.967, -3.517, 11.251], [-0.46, -1.168, 11.277], [-0.428, -5.777, 11.215], [-3.654, -4.652, 11.519], [1.273, -4.648, 11.427], [-1.214, -2.349, 12.358], [-1.176, -6.944, 12.325], [0.348, -7.991, 12.861], [0.34, -3.383, 12.817], [2.181, -5.968, 12.755], [-2.73, -5.981, 12.832], [-0.282, -1.369, 14.044], [-0.26, -5.864, 13.943], [-2.187, -3.378, 14.084], [2.791, -3.355, 13.979], [1.316, -6.83, 14.424], [1.205, -2.49, 14.447], [3.95, -4.507, 14.97], [-1.318, -4.788, 15.18], [2.273, -5.705, 15.395], [-2.907, -5.991, 15.679], [0.319, -7.743, 15.695], [0.462, -3.679, 15.572], [-4.045, -8.976, 17.879], [-3.046, -6.179, 17.859], [-6.972, -8.061, 18.045], [-1.124, -9.979, 18.032], [-4.941, -11.876, 17.872], [-5.052, -7.119, 17.897], [-4.051, -4.382, 17.932], [-3.035, -10.898, 17.928], [-2.07, -8.104, 17.815], [-5.956, -9.922, 17.745], [-5.966, -9.973, 19.959], [-4.981, -7.15, 19.998], [-4.069, -4.373, 20.004], [-3.079, -10.863, 20.006], [-2.08, -8.058, 19.966], [-4.03, -9.008, 19.934], [-3.052, -6.216, 19.946], [-6.966, -8.086, 19.994], [-1.09, -9.949, 19.99], [-4.987, -11.822, 19.942], [-4.025, -9.014, 22.088], [-3.068, -6.22, 22.088], [-6.973, -8.083, 22.088], [-1.076, -9.946, 22.088], [-4.982, -11.808, 22.088], [-5.02, -7.152, 22.088], [-4.063, -4.358, 22.088], [-3.029, -10.877, 22.088], [-2.072, -8.083, 22.088], [-5.978, -9.946, 22.088], [-5.978, -9.946, 24.2], [-5.02, -7.152, 24.2], [-4.063, -4.358, 24.2], [-3.029, -10.877, 24.2], [-2.072, -8.083, 24.2], [-4.025, -9.014, 24.2], [-3.068, -6.22, 24.2], [-6.973, -8.083, 24.2], [-1.076, -9.946, 24.2], [-4.982, -11.808, 24.2]]}, "structure_relaxed_by_DFT": {"cell_angstrom": [[-4.863, -4.657, 0.0], [4.939, -4.657, 0.0], [0.0, 0.0, 29.7]], "elements": ["O", "O", "O", "O", "Zn", "Zn", "W", "W", "O", "O", "O", "O", "O", "O", "O", "O", "W", "W", "Zn", "Zn", "O", "O", "O", "O", "O", "O", "O", "O", "Zn", "Zn", "W", "W", "O", "O", "O", "O", "O", "O", "O", "O", "W", "W", "Zn", "Zn", "O", "O", "O", "O", "Ti", "Ti", "Ti", "Ti", "Ti", "N", "N", "N", "N", "N", "Ti", "Ti", "Ti", "Ti", "Ti", "N", "N", "N", "N", "N", "Ti", "Ti", "Ti", "Ti", "Ti", "N", "N", "N", "N", "N", "Ti", "Ti", "Ti", "Ti", "Ti", "N", "N", "N", "N", "N"], "positions_angstrom": [[-2.078, -3.456, 5.503], [2.823, -3.456, 5.503], [-0.317, -1.19, 5.5], [-0.279, -5.847, 5.5], [-3.629, -4.651, 6.032], [1.272, -4.651, 6.032], [-1.199, -2.32, 6.558], [-1.161, -6.977, 6.558], [0.347, -8.014, 7.081], [0.309, -3.357, 7.081], [2.23, -5.949, 7.081], [-2.671, -5.949, 7.081], [-0.286, -1.313, 8.253], [-0.248, -5.97, 8.253], [-2.121, -3.341, 8.256], [2.78, -3.341, 8.256], [1.285, -6.988, 8.725], [1.247, -2.331, 8.725], [3.715, -4.659, 9.477], [-1.186, -4.659, 9.477], [2.024, -5.79, 9.826], [-2.878, -5.79, 9.826], [0.541, -8.18, 9.826], [0.503, -3.523, 9.826], [-1.954, -3.54, 11.246], [2.965, -3.509, 11.226], [-0.456, -1.153, 11.24], [-0.416, -5.777, 11.195], [-3.654, -4.643, 11.592], [1.275, -4.643, 11.49], [-1.204, -2.344, 12.338], [-1.17, -6.942, 12.322], [0.35, -7.99, 12.851], [0.331, -3.379, 12.799], [2.195, -5.971, 12.751], [-2.713, -5.973, 12.826], [-0.282, -1.36, 14.017], [-0.245, -5.868, 13.928], [-2.176, -3.385, 14.07], [2.789, -3.355, 13.953], [1.331, -6.844, 14.431], [1.206, -2.473, 14.453], [3.927, -4.512, 14.975], [-1.287, -4.79, 15.198], [2.274, -5.706, 15.406], [-2.906, -5.983, 15.668], [0.332, -7.766, 15.676], [0.473, -3.675, 15.572], [-4.036, -8.967, 17.836], [-3.052, -6.177, 17.834], [-6.98, -8.065, 17.994], [-1.125, -9.981, 17.984], [-4.943, -11.859, 17.841], [-5.051, -7.116, 17.871], [-4.052, -4.373, 17.918], [-3.04, -10.9, 17.91], [-2.069, -8.105, 17.789], [-5.964, -9.912, 17.693], [-5.976, -9.966, 19.913], [-4.982, -7.159, 19.958], [-4.073, -4.367, 19.964], [-3.07, -10.856, 19.972], [-2.077, -8.058, 19.933], [-4.031, -9.009, 19.9], [-3.062, -6.214, 19.912], [-6.97, -8.081, 19.945], [-1.088, -9.948, 19.942], [-4.986, -11.814, 19.905], [-4.027, -9.014, 22.048], [-3.069, -6.219, 22.048], [-6.975, -8.082, 22.048], [-1.078, -9.945, 22.048], [-4.984, -11.808, 22.048], [-5.022, -7.151, 22.048], [-4.064, -4.357, 22.048], [-3.031, -10.876, 22.048], [-2.074, -8.082, 22.048], [-5.979, -9.945, 22.048], [-5.979, -9.945, 24.16], [-5.022, -7.151, 24.16], [-4.064, -4.357, 24.16], [-3.031, -10.876, 24.16], [-2.074, -8.082, 24.16], [-4.027, -9.014, 24.16], [-3.069, -6.219, 24.16], [-6.975, -8.082, 24.16], [-1.078, -9.945, 24.16], [-4.984, -11.808, 24.16]]}, "notes_on_the_results": {"warnings": ["By PET-MAD's energies of known phases, these two would react, by 0.06 eV an atom. This is their contact before any new phase has grown."]}, "run_times": ["search of a film's placings with PET-MAD (88 atoms): 56 s on 16 vCPUs (AMD EPYC).", "r²SCAN+rVV10 relaxation of a slab, 5 runs (40 to 88 atoms): 40 to 244 s each on 16 vCPUs (Intel Xeon).", "r²SCAN+rVV10 levels of a slab (88 atoms): 56 s on 16 vCPUs (Intel Xeon)."]}